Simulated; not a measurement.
{"formula": "Ca2CuGe", "space_group": "P2_1/m", "property": "electric field gradients and quadrupole couplings", "method": {"name": "r²SCAN", "program": "dft", "known_error": "In our tests on 74 crystals, none a known magnet or with a U, 83 quadrupole couplings lay typically 10% from the measured ones, but small ones can be far off, and in four salts with nearly degenerate d orbitals Fe's Mössbauer splittings were mostly 1.6 to 3 times too large."}, "notes": ["The gradients are for atoms at rest. Vzz is the tensor's principal value of largest size. A coupling is the size of eQVzz/h, for the isotope's tabulated quadrupole moment Q (Stone, IAEA, INDC(NDS)-0833, 2021). A site's number counts its element's sites in the structure's order.", "The gradients are those of the magnetic state, whose order, uneven filling of the orbitals or slight distortion can give a site a gradient or an asymmetry that the structure's symmetry forbids. Where it makes a site's atoms differ, the largest is given. An NQR line leaves out the hyperfine field of that order, which would split it."], "caution": "Some of these results are doubtful; see the notes after them.", "structure": {"cell": {"a": 5.806, "b": 4.32, "c": 8.262, "beta": 109.58}, "sites": [["Ca", "2e", 0.2101, 0.25, 0.4233], ["Ca", "2e", 0.7139, 0.25, 0.9349], ["Cu", "2e", 0.1809, 0.25, 0.7731], ["Ge", "2e", 0.6541, 0.25, 0.2856]], "relaxed_in": "r²SCAN", "starting_structure": "a calculated one from the Alexandria database"}, "values": {"sites": {"Ca1": {"Vzz_1e21_V_per_m2": -0.78, "asymmetry": 0.36, "isotope": "43Ca", "quadrupole_coupling_size_MHz": 0.771, "highest_NQR_line_MHz": 0.163}, "Ca2": {"Vzz_1e21_V_per_m2": -0.54, "asymmetry": 0.9, "isotope": "43Ca", "quadrupole_coupling_size_MHz": 0.536, "highest_NQR_line_MHz": 0.105}, "Cu": {"Vzz_1e21_V_per_m2": -7.34, "asymmetry": 0.99, "isotope": "63Cu", "quadrupole_coupling_size_MHz": 39.0, "highest_NQR_line_MHz": 22.5}, "Ge": {"Vzz_1e21_V_per_m2": 4.34, "asymmetry": 0.47, "isotope": "73Ge", "quadrupole_coupling_size_MHz": 20.6, "highest_NQR_line_MHz": 3.36}}}, "ground_state": {"method": "r²SCAN", "program": "dft", "energy_above_hull_meV_per_atom": 93, "magnetic_order": "ferromagnetic", "kind_of_order_is_decided_in_this_method": false}, "notes_on_the_results": {"notes": ["By Löwdin's projections, Cu's d orbitals hold 9.75 electrons, and dxy + dx²−y² − (dxz + dyz)/2 − dz² is +0.04, with z along the axis of Vzz. These counts move charge from anions to cations, so they compare only between sites with like neighbours, and to about 0.03 electron. A positive imbalance makes Vzz more positive, but uneven p orbitals, which aren't counted, often outweigh it.", "At Ca1, Ca2 and Ge, a coarser mesh of k-points may change the gradient by up to a quarter, or by 0.04 × 10²¹ V/m² where it is small.", "Where the asymmetry is near 1, Vzz's sign and axis say little.", "The remaining notes are on the crystal's structure and ground state.", "DFT often gives a metal weak moments that the real one lacks, so this one's may not be real."]}, "run_times": {"this_property": ["r²SCAN single point with electric field gradients, 2 runs (8 atoms, spin-polarised): 1.7 min (968 k-points) and 5.1 min (2,100 k-points) on 16 vCPUs (Intel Xeon).", "r²SCAN single point (8 atoms, 480 k-points, spin-polarised): 82 s on 16 vCPUs (Intel Xeon).", "Together these used 2.2 vCPU-hours."]}}